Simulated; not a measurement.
{"formula": "BaH4I2O10·2H2O", "space_group": "C2/c", "property": "elastic stiffness", "method": {"name": "r²SCAN, from the stresses under strains of about 1% with the atoms relaxed, at 0 K", "program": "dft", "known_error": "In our tests of r²SCAN on semiconductors and insulators without moments, the bulk modulus was typically 6% from the measured one (167 crystals), and the shear modulus 4%, mostly too high (57)."}, "notes": ["The constants are the independent ones, in Voigt's notation, with x along a and y in the plane of a and b.", "The first three moduli are a polycrystal's, as Hill's means of Reuss's and Voigt's bounds, and they give the sound speeds and the Debye temperature. The hydrostatic bulk modulus is a single crystal's, in the limit of zero pressure. The minimum conductivity is Cahill's estimate of what vibrations alone would carry in the same solid fully disordered, at high temperature, and isn't the crystal's.", "An elastically stable crystal can still have unstable vibrations.", "The values leave out spin–orbit coupling.", "The remaining notes are on the crystal's structure and ground state.", "The gap in r²SCAN is typically 20 to 30% too narrow, by our tests."], "caution": "Some of these results are doubtful; see the notes after them.", "structure": {"cell": {"a": 12.757, "b": 7.978, "c": 9.471, "beta": 94.37}, "sites": [["Ba", "4e", 0, 0.063, 0.25], ["H", "8f", 0.0075, 0.284, 0.9641], ["H", "8f", 0.1181, 0.1995, 0.9959], ["H", "8f", 0.1241, 0.502, 0.6042], ["H", "8f", 0.1985, 0.2544, 0.7822], ["I", "8f", 0.2141, 0.3959, 0.3965], ["O", "8f", 0.044, 0.1767, 0.9721], ["O", "8f", 0.1025, 0.44, 0.515], ["O", "8f", 0.1192, 0.3761, 0.2473], ["O", "8f", 0.171, 0.1666, 0.7135], ["O", "8f", 0.1915, 0.1511, 0.4328], ["O", "8f", 0.244, 0.1106, 0.1047]], "relaxed_in": "r²SCAN", "starting_structure": "a calculated one from the Materials Project"}, "values": {"bulk_modulus_GPa": 43.0, "shear_modulus_GPa": 17.8, "young_modulus_GPa": 46.9, "poisson_ratio": 0.32, "elastically_stable": true, "elastic_constants_GPa": {"C11": 76.4, "C12": 29.8, "C13": 23.5, "C22": 65.2, "C23": 37.4, "C33": 64.7, "C44": 35.2, "C55": 9.5, "C66": 22.3, "C15": 7.4, "C25": 2.2, "C35": -6.5, "C46": 1.4}, "density_g_per_cm3": 4.09, "hydrostatic_bulk_modulus_GPa": 42.9, "bulk_modulus_bounds_GPa": [42.9, 43.1], "shear_modulus_bounds_GPa": [14.5, 21.1], "universal_anisotropy_index": 2.3, "bulk_over_shear_modulus": 2.41, "young_moduli_along_x_y_z_GPa": [54.7, 37.9, 34.5], "linear_compressibilities_along_x_y_z_per_TPa": [8.03, 7.0, 8.27], "longitudinal_sound_speed_km_per_s": 4.04, "transverse_sound_speed_km_per_s": 2.09, "mean_sound_speed_km_per_s": 2.34, "debye_temperature_K": 318, "minimum_lattice_thermal_conductivity_W_per_m_K": 0.96}, "ground_state": {"method": "r²SCAN", "program": "dft", "energy_above_hull_meV_per_atom": 48, "magnetic_order": "none"}, "notes_on_the_results": {"notes": ["The crystal is so anisotropic that its polycrystal's shear modulus, and what follows from that, is only a rough guide."]}, "run_times": {"this_property": ["r²SCAN relaxation in a fixed cell for the elastic constants, 9 runs (46 atoms, 48 k-points): from 24 s (5 steps) to 59 s (8 steps) on 16 vCPUs (AMD EPYC), summing to 6.6 min."]}}